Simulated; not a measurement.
{"formula": "CdRh2O4", "space_group": "Fd-3m", "property": "surface energy and band edges", "of": {"face": "(1 1 0)", "terminations": ["half a plane of O, with Rh at 0.22 Å beneath it as cut", "half a plane of O, with CdRhO2 at 1.33 Å beneath it as cut"]}, "method": {"name": "r²SCAN on a slab", "program": "dft"}, "notes": ["The cut leaves half of one plane on each side, and a face that ends in a whole plane can have very different values.", "The cut breaks 12.8 Rh–O (2.05 Å) and 5.5 Cd–O (2.18 Å) bonds per nm², for the two new faces together.", "The slab's two sides differ, so its energy and stress are their means, and any pair of numbers is in the order of the terminations.", "The slab is bare and stoichiometric. A learned potential (PET-OMat) chose its cut.", "The remaining notes are on the crystal's structure and ground state.", "The gap of an oxide of Zn, Cd, In or tetravalent Sn in r²SCAN is often half the real one."], "caution": "Some of these results are doubtful; see the notes after them.", "values": {"mean_surface_energy_J_per_m2": null, "ionisation_energy_eV": null, "electron_affinity_eV": null}, "structure": {"origin_choice": 2, "cell": {"a": 8.795}, "sites": [["Cd", "8a", 0.125, 0.125, 0.125], ["Rh", "16d", 0.5, 0.5, 0.5], ["O", "32e", 0.2679, 0.2679, 0.2679]], "relaxed_in": "r²SCAN", "starting_structure": "a measured one from the Crystallography Open Database", "slab": {"atoms": 168, "thickness_A": 18.7, "surface_cell": {"a": 8.8, "b": 12.44, "gamma": 90.0}}}, "ground_state": {"method": "r²SCAN", "program": "dft", "energy_above_hull_meV_per_atom": 0, "magnetic_order": "none"}, "notes_on_the_results": {"notes": ["As cut, the slab has an electric field inside, from a polar cut or from charge that passes between its sides, and it wasn't relaxed. Another termination of this face needn't have one. Such a field tilts a slab's levels, and makes its energy depend on its thickness. So its figures are unreliable, and none is given as a value."], "on_the_method": {"known_error": "None applies, since it gives no value."}}, "run_times": {"this_property": ["The learned potential PET-OMat, first guess at the structure, which DFT may not use (14 atoms): 12 s on 4 vCPUs (AMD EPYC).", "The learned potential PET-OMat, screening and relaxations of candidate slabs, 3 runs (at most 128 atoms): from 2.6 min (1 face) to 7.6 min (7 faces) on 16 vCPUs (AMD EPYC), summing to 13 min.", "r²SCAN single point, 18 runs: from 14 s (56 atoms, 16 k-points, cell with vacuum) to 7.7 min (168 atoms, 35 k-points, cell with vacuum) on 16 vCPUs, summing to 35 min.", "r²SCAN single point, 8 runs: from 7 s (14 atoms, 80 k-points) to 89 s (14 atoms, 1,323 k-points) on 4 vCPUs, summing to 4.7 min.", "r²SCAN relaxation in a fixed cell, 8 runs (cell with vacuum): from 37 s (84 atoms, 4 k-points, 10 steps) to 3.0 min (168 atoms, 15 k-points, 5 steps) on 16 vCPUs (AMD EPYC), summing to 11 min.", "r²SCAN single point with band energies, 3 runs (cell with vacuum): from 4.0 min (140 atoms, 16 k-points, bands at 16 k-points) to 12 min (168 atoms, 35 k-points, bands at 14 k-points) on 16 vCPUs (Intel Xeon), summing to 23 min.", "r²SCAN single point with band energies, 2 runs (14 atoms, bands at 1 k-point): 7 s (4×4×4 k-mesh) and 8 s (5×5×5 k-mesh) on 4 vCPUs (Intel Xeon).", "HSE06 single point with band energies (14 atoms, 5×5×5 k-mesh, bands at 2 k-points): 20 s on 16 vCPUs (AMD EPYC).", "HSE06 single point, 2 runs (84 atoms, cell with vacuum): 2.2 min (4 k-points) and 11 min (8 k-points) on 16 vCPUs.", "Together these used 26 vCPU-hours.", "These runs were for 7 cuts of its faces together."]}}